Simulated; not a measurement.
{"formula": "La4PtSn3", "space_group": "Pmm2", "property": "magnetic moments under pressure", "method": {"name": "r²SCAN, from cells of slightly less and more volume with the shape and atoms relaxed, at 0 K", "program": "dft", "known_error": "In our tests of r²SCAN on three strongly magnetic metals, the net moment's fall with pressure was within 12% of the measured one in two of them, but three times too small in YFe₂, and in 29 crystals whose d ln m/d ln V was 1 or more, another meta-GGA found no magnetic order in half, and typically differed by a factor of two in the rest."}, "notes": ["The values leave out spin–orbit coupling."], "caution": "The crystal's structure or ground state is in some doubt; see the notes after the results.", "structure": {"cell": {"a": 4.54, "b": 4.572, "c": 11.824}, "sites": [["La", "1a", 0, 0, 0], ["La", "1b", 0, 0.5, 0.4673], ["La", "1c", 0.5, 0, 0.7019], ["La", "1d", 0.5, 0.5, 0.2108], ["Pt", "1a", 0, 0, 0.2551], ["Sn", "1b", 0, 0.5, 0.7573], ["Sn", "1c", 0.5, 0, 0.4194], ["Sn", "1d", 0.5, 0.5, 0.927]], "relaxed_in": "r²SCAN", "starting_structure": "a guess, made by putting other elements into a known structure and scaling its cell"}, "values": {"log_moment_slope_with_log_volume": -2.32, "hydrostatic_bulk_modulus_GPa": 62.4}, "ground_state": {"method": "r²SCAN", "program": "dft", "energy_above_hull_meV_per_atom": 67, "magnetic_order": "ferromagnetic", "kind_of_order_is_decided_in_this_method": false}, "notes_on_the_results": {"notes": ["With 2% less and more volume (steps of 0.02 in ln V), and the shape and atoms relaxed, in the same magnetic order, the pressure changes by +1.30 and −1.19 GPa, which is a bulk modulus of 62.4 GPa. Each 1% of volume changes a by 0.36%, b by 0.31% and c by 0.33%.", "The integral of the spin density's size, which is 0.07 μB per atom, changes by +5.13% when squeezed and by −4.15% when stretched, so d ln m/d ln V is −2.32. The net moment changes by +0.019 and −0.015 μB per formula unit.", "The remaining notes are on the crystal's structure and ground state.", "The magnetic order is undecided, since the lowest states are too close to rank with confidence. DFT often gives a metal weak moments that the real one lacks, so this one's may not be real."]}, "run_times": {"this_property": ["r²SCAN relaxation in a fixed cell, 6 runs (8 atoms, 384 k-points, spin-polarised): from 46 s (3 steps) to 4.6 min (4 steps) on 16 vCPUs, summing to 12 min."]}}